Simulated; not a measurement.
{"formula": "SrAg2GeSe2S2", "space_group": "C2", "property": "spin–orbit splittings at the band edges", "method": {"name": "r²SCAN with spin–orbit coupling", "program": "dft", "known_error": "In our tests on 11 semiconductors with no atom heavier than tellurium, r²SCAN's split-off energies were typically 5% under the measured ones (in Carrier and Wei, arXiv:cond-mat/0403409), while its gaps are usually too narrow, and its spin splittings have had only one test against measurement (Sakano et al., arXiv:1205.3005)."}, "notes": ["The bands, and so the gap, were made self-consistent with spin–orbit coupling, with no atom moved.", "Coordinates of k are in the reciprocal axes of the conventional cell.", "The remaining notes are on the crystal's structure and ground state.", "r²SCAN puts Cu's and Ag's filled d levels too high, so such a compound's gap is typically 0.6 to 1.1 eV too narrow, and can close."], "caution": "Some of these results are doubtful; see the notes after them.", "structure": {"cell": {"a": 9.844, "b": 7.836, "c": 6.949, "beta": 133.79}, "sites": [["Ag", "2a", 0, 0, 0], ["Ag", "2a", 0, 0.3831, 0], ["Sr", "2b", 0, 0.6767, 0.5], ["Ge", "2b", 0, 0.1652, 0.5], ["Se", "4c", 0.1954, 0.3387, 0.885], ["S", "4c", 0.1822, 0.0056, 0.4912]], "relaxed_in": "r²SCAN", "starting_structure": "a calculated one from the Open Quantum Materials Database"}, "values": {"r²SCAN_gap_without_the_coupling_eV": 0.62, "r²SCAN_gap_with_the_coupling_eV": 0.61, "valence_top_at": "zone-boundary point k = (0, 1, 0)", "conduction_bottom_at": "Γ", "valence_spin_splitting_meV": 0, "valence_spin_splitting_coefficient_α_eV_Å": "under 0.05", "conduction_spin_splitting_meV": 0, "conduction_spin_splitting_coefficient_α_eV_Å": 0.1}, "ground_state": {"method": "r²SCAN", "program": "dft", "energy_above_hull_meV_per_atom": 8, "magnetic_order": "none"}, "notes_on_the_results": {"notes": ["r²SCAN's gap with the coupling, 0.61 eV, is well under HSE06's with spin–orbit coupling, 1.11, which can make the spin splittings many times too large.", "Without the coupling, neither edge is a threefold level that lies clear of the other bands, so no split-off energy is given.", "Spins at the valence edge: the band's two branches lie within 1 meV of each other. Near the zone-boundary point k = (0, 1, 0) they have no splitting that is linear in k, or one with a coefficient under 0.05 eV Å. The fit gives about 0.037, which is too small to be resolved here.", "Spins at the conduction edge: the band's two branches lie within 1 meV of each other. Near Γ they part by 2αk, with a linear coefficient α of 0.10 eV Å along [2 0 −1], under 0.05 roughly along [1 0 2], and next to nothing at right angles to both. The spins mix Rashba's pattern with a radial one. Their component along any one axis makes up at most 83% of their squared length, with each direction of k weighted by its splitting squared. Rashba's pattern makes up 83% of the spins' squared length, with the same weights."]}, "run_times": {"this_property": ["r²SCAN+SOC single point with band energies (8 atoms, 72 k-points, with a search for the band edges over many further k-points): 37 s on 16 vCPUs (AMD EPYC)."]}}